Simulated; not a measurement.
{"formula": "V5Ru6Pd", "space_group": "Immm", "property": "magnetocrystalline anisotropy and orbital moments", "method": {"name": "r²SCAN with spin–orbit coupling, in the projected form, by second variation, summed by tetrahedra", "program": "dft", "known_error": "On 20 ferromagnetic metals in our tests, given their measured structures and orders, it had the measured easy direction for 16 and the anisotropy constant within a factor of two for 10, but another order can reverse its sign. r²SCAN has no unique form for spins that can tilt. On 60 random magnets with small cells, in the DFT code but with smearing, older PAW data and coarser k-meshes, the spin–orbit part in its multicollinear form, which we trust less, differed from the projected form's by a median of 21%, and had the other sign for 6. In the projected form, second variation came within 10% of self-consistent runs for 56 of the 58 of those that had both."}, "notes": ["The anisotropy is for 0 K, and includes the dipolar energy. We haven't tested the orbital moments against measurements.", "An element's sites are numbered as they come in the structure.", "The remaining notes are on the crystal's structure and ground state.", "r²SCAN can give a metal moments that are too large, or that the real one lacks, and can choose the wrong order."], "structure": {"cell": {"a": 4.174, "b": 6.287, "c": 12.404}, "sites": [["V", "2a", 0, 0, 0], ["V", "4i", 0, 0, 0.351], ["V", "4j", 0.5, 0, 0.1768], ["Ru", "4h", 0, 0.2784, 0.5], ["Ru", "8l", 0, 0.2315, 0.1715], ["Pd", "2d", 0.5, 0, 0.5]], "relaxed_in": "r²SCAN", "starting_structure": "a calculated one from the Alexandria database"}, "values": {"anisotropy_constant_MJ_per_m3": 0.12, "anisotropy_energy_meV_per_magnetic_atom": 0.029, "easy_axis": "a", "hard_axis": "b", "direction_is_clear_of_the_k_point_error": true, "spin_magnetisation_T": 0.11, "orbital_moments_μB": {"spins along a": {"V1": -0.004, "V2": -0.012, "V3": -0.008, "Ru1": 0.009, "Ru2": 0.011, "Pd": 0.009}, "spins along c": {"V1": -0.004, "V2": -0.005, "V3": -0.009, "Ru1": 0.011, "Ru2": 0.009, "Pd": 0.007}}}, "ground_state": {"method": "r²SCAN", "program": "dft", "energy_above_hull_meV_per_atom": 61, "magnetic_order": "ferromagnetic"}, "notes_on_the_results": {"notes": ["Spin–orbit coupling is added to the collinear state by second variation. In r²SCAN the spin moments within atomic spheres are V1 0.29, V2 0.63, V3 0.44, Ru1 −0.20, Ru2 −0.16, Pd −0.09 μB.", "The easiest direction is a. Spins along c cost 0.0294 meV per magnetic atom more, and along b, the hardest, 0.0349. The barrier between the first two is K = 0.116 MJ/m³, to within about 0.022 from the k-points and how they are summed.", "In meV per magnetic atom, the energy along c less that along a is made of +0.0198 from spin–orbit coupling in second variation with smearing, +0.0092 from removing the smearing and +0.0003 from the dipolar fields between the atoms (without a sample's shape). Half the change in each element's spin–orbit energy is V +0.0205, Ru +0.0030, Pd −0.0040. That splits what two elements cause together equally between them, and would add up to the first part if second order were exact.", "Orbital moments are means over a site's atoms, projected on orthogonalised (Löwdin) atomic orbitals, in second variation, and positive where parallel to the atom's spin.", "The anisotropy field 2|K|/M would be 2.62 T and the hardness 3.43, but no field, magnetic hardness or energy product is given as a value where μ₀M is under 0.2 T.", "The dipolar part is summed over the spin density of the run without spin–orbit coupling. It leaves out each atom's field on itself, taking an atom to be all the points that lie nearest to it. With touching spheres as the atoms, it would be +0.0004 meV per magnetic atom, in place of +0.0003.", "In its projected form, r²SCAN sees the spin density only along the direction that is being tested, so a tilt of the spins away from that direction has no exchange field.", "The finest k-mesh has 1,944 points. The directions' energies are summed on it by tetrahedra, which have no smearing but converge more slowly with the k-mesh. The density, the spin and orbital moments and the elements' shares have a Gaussian smearing of 0.1 eV. The PAW data and the cutoff, of 495 eV, are the defaults of the DFT code."]}, "run_times": {"this_property": ["r²SCAN single point (12 atoms, 243 k-points, spin-polarised): 51 s on 4 vCPUs (Intel Xeon).", "NumPy and SciPy, dipolar sum over the spin density: 6 s on 4 vCPUs (Intel Xeon).", "r²SCAN single point with force-theorem magnetic anisotropy, continued from the converged state (12 atoms, 243 k-points, 1,944-point k-mesh for the non-self-consistent bands, spin-polarised): 6.4 min on 4 vCPUs (Intel Xeon).", "Together these used 29 vCPU-minutes."]}}